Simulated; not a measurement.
{"material": "amorphous SiO₂/largely crystalline HfO₂ with an oxide layer of 50% Ge and 50% Y", "family": "dipole layers between amorphous silica and largely crystalline hafnia", "design": {"dopant": "Y", "codopant": "Ge", "share": 50}, "added_cations_1e14_per_cm2": {"Ge": 3.63, "Y": 3.63}, "method": "Learned potentials made this structure. NEP89 quenched the two films, and PET-MAD relaxed them, and then, with every mass set to 25 u, melted the middle of the stack at 5000 K, held it at 3200 K for 4.5 ps, cooled it to 1400 K in 9 ps and then to 100 K, and relaxed it. r²SCAN at 500 eV (PAW, Γ point, dipole correction) then relaxed it for up to 12 steps, towards 0.12 eV/Å. Atoms tagged 0 stayed where the potentials put them, and those tagged 2 moved as one body. The undoped stacks' and crystalline oxides' values were calculated beforehand in the DFT code, with the same PAW files. A threshold shift is the vacuum step of a blank, which is the same stack with a layer of HfO₂, less this stack's.", "check_against_measurements": "This method missed its check: for six elements, differences between mean shifts were 0.32 V off, where 0.25 was allowed and predicting no change gives 0.44. That supports a large change's direction, and not its size. The other quantities are unchecked. No measured shift was compared for Ge. Measured with Y alone, in other stacks: −0.14 V for 0.1 nm of its oxide, and −0.22 V for 0.7 nm (Zheng et al., IEEE Transactions on Electron Devices, 2022).", "limits": "There is no silicon channel, gate metal or fixed charge, and the layer was put at the interface by hand. The potentials have no explicit long-range electrostatics. PET-MAD's energies favour large dipoles more than r²SCAN's do, so it probably exaggerates differences between layers. The slab's free faces can set its gap. The melt's height is fixed by an assumed volume for each oxide, which the added thickness mostly repeats.", "note": "This is one small glass. Its step scatters from glass to glass by 0.6 to 1.2 V, depending on the layer, so only the mean of many is a prediction. A state's shares are as the DFT code divides it among the atoms, and another division would give other shares.", "zero_of_the_shifts": "The blank only adds HfO₂ to HfO₂, which should shift nothing, yet its vacuum step lies 0.26 ± 0.05 V from that of the stack with no layer, for an unknown cause. So the zero of these shifts is unsure by about that much, and those from the blank were mostly more negative than the measured ones. This layer's mean shift is negative from the blank and positive from the stack with no layer, so the calculation doesn't show which way it moves a threshold.", "threshold_shift_of_all_cells_V": {"mean": -0.162, "standard_error": 0.073, "cells": 127, "mean_from_the_stack_with_no_layer": 0.098}, "r2SCAN": {"vacuum_step_hafnia_less_silica_eV": -1.166, "slab_gap_eV": 4.358, "highest_filled_state_shares": {"Si": 0.0, "O": 0.95, "Hf": 0.04, "Ge": 0.0, "Y": 0.0}, "lowest_empty_state_shares": {"Si": 0.0, "O": 0.4, "Hf": 0.6, "Ge": 0.0, "Y": 0.0}, "threshold_shift_V": -0.082, "largest_force_left_eV_per_angstrom": 0.081, "dopants": {"Ge": {"effective_coordination_number": 4.19, "oxygen_bond_angstrom": 1.766, "share_of_its_oxygens_on_Si": 0.19, "share_of_its_oxygens_on_Hf": 0.69}, "Y": {"effective_coordination_number": 5.72, "oxygen_bond_angstrom": 2.313, "share_of_its_oxygens_on_Si": 0.25, "share_of_its_oxygens_on_Hf": 0.65}}, "Si_O_Si_bridges": 43, "oxygens_on_one_Si": 10, "O_O_bonds": 0}, "structure_from_the_learned_potentials": {"cell_angstrom": [10.5, 10.5, 29.0], "elements": "Si O O O O O O Si O Si O O Si O Si Si O O O O O O O Si O Si Si Si O Si O O Si O Si O O O Si Si O O O O O O Si Si O O O O O O Si Si O O O O O Si Si O O O O Si O Si O Si Hf O O Hf O O Hf Hf Hf O O Hf O O Hf O O O O O O Hf Hf O O Hf O O O O O O O O Hf O O Hf O O Hf Hf O O Hf O O O O O O Hf O Hf O O O Hf O O O Hf Hf Hf Hf O O O O O Hf Hf O O O O O O O Ge Ge Ge O O O Y Y O O O O Y Ge Y", "tags": "1110101010101110100110010101011000111110100101100001110011010011010000012111122211122211212122121112111211122212212212112221211112122121212122221111111111111111111111", "positions_angstrom": [[7.555, 4.172, 11.86], [2.668, 1.284, 11.941], [1.184, 10.19, 13.281], [4.388, 4.452, 6.098], [2.753, 7.081, 11.712], [7.135, 4.186, 6.031], [3.141, 3.771, 11.151], [8.097, 5.47, 6.407], [7.624, 2.561, 12.092], [2.338, 1.19, 5.842], [6.544, 1.338, 9.849], [5.652, 2.505, 7.476], [6.017, 7.93, 9.543], [6.906, 6.613, 9.873], [0.644, 3.471, 13.837], [0.326, 8.301, 8.468], [9.153, 10.21, 11.353], [5.387, 7.601, 8.076], [7.51, 8.94, 7.009], [6.57, 0.186, 12.472], [3.455, 6.028, 17.432], [2.685, 3.723, 7.81], [7.8, 0.941, 7.6], [1.567, 4.032, 10.838], [9.202, 10.196, 5.454], [6.519, 1.455, 11.503], [0.176, 9.542, 5.785], [1.45, 6.95, 10.762], [9.549, 5.746, 5.706], [3.643, 2.237, 11.059], [8.699, 5.207, 12.404], [5.148, 8.707, 5.814], [6.307, 1.23, 8.247], [0.181, 9.492, 7.399], [2.712, 0.126, 13.065], [3.708, 9.421, 12.541], [9.479, 8.396, 9.368], [4.698, 8.215, 10.406], [7.302, 5.26, 9.101], [5.132, 10.328, 6.07], [0.097, 4.526, 14.997], [1.743, 5.409, 5.87], [5.978, 4.854, 8.312], [1.398, 5.469, 10.114], [0.517, 6.892, 7.677], [3.502, 1.783, 9.491], [4.051, 8.006, 11.843], [0.481, 6.482, 6.103], [0.49, 7.967, 5.318], [2.345, 2.781, 5.385], [3.814, 0.568, 5.525], [7.058, 9.146, 9.827], [1.481, 8.138, 9.636], [0.887, 4.095, 12.318], [2.765, 4.144, 6.24], [6.256, 7.944, 6.745], [7.664, 4.22, 10.252], [6.139, 4.685, 12.524], [8.501, 5.274, 7.982], [5.085, 2.192, 11.712], [6.557, 0.323, 5.407], [7.849, 10.387, 6.338], [9.246, 6.751, 12.39], [3.505, 0.498, 14.428], [1.267, 0.123, 5.213], [1.171, 2.86, 9.713], [5.297, 0.058, 7.696], [2.272, 2.344, 8.556], [1.971, 1.234, 7.426], [5.749, 4.013, 6.922], [7.004, 6.656, 6.127], [8.515, 8.96, 10.555], [10.018, 2.237, 23.352], [6.32, 2.135, 18.262], [4.21, 9.27, 18.393], [3.344, 5.943, 19.436], [10.13, 2.272, 13.49], [3.62, 3.986, 23.778], [2.177, 7.485, 22.257], [4.768, 5.734, 23.345], [5.208, 2.426, 19.831], [8.883, 6.745, 16.51], [4.863, 7.137, 19.815], [10.016, 5.736, 23.36], [6.018, 5.735, 21.76], [6.06, 0.484, 23.726], [1.19, 2.438, 19.309], [0.707, 5.516, 17.794], [8.868, 7.488, 23.787], [7.348, 0.584, 20.179], [8.871, 0.493, 23.787], [1.981, 0.4, 20.19], [8.869, 3.985, 23.782], [4.766, 9.232, 23.35], [0.42, 9.646, 19.254], [0.767, 9.23, 21.775], [3.402, 1.941, 18.684], [8.397, 2.092, 19.356], [7.213, 3.742, 20.133], [0.811, 3.988, 23.725], [7.31, 7.597, 20.12], [6.45, 6.613, 17.763], [9.972, 3.576, 19.404], [3.295, 9.233, 21.963], [1.928, 7.166, 20.07], [6.661, 6.353, 14.862], [0.11, 5.743, 19.64], [8.547, 2.238, 21.963], [0.811, 0.486, 23.725], [7.433, 7.487, 22.253], [9.301, 0.062, 14.945], [3.619, 7.484, 23.777], [10.018, 9.236, 23.362], [6.51, 5.701, 19.59], [8.546, 9.239, 21.976], [3.292, 5.735, 21.962], [9.854, 0.396, 13.137], [0.774, 2.235, 21.769], [4.722, 0.424, 20.169], [7.177, 3.904, 16.309], [0.766, 5.739, 21.773], [3.298, 2.234, 21.968], [6.06, 3.991, 23.725], [5.819, 9.174, 19.629], [3.62, 0.483, 23.781], [8.414, 7.745, 18.268], [6.476, 1.008, 15.782], [2.009, 4.217, 20.058], [8.614, 5.692, 18.891], [7.434, 0.488, 22.259], [4.237, 5.544, 14.809], [8.545, 5.738, 21.972], [6.059, 7.481, 23.721], [5.004, 6.788, 16.356], [7.431, 3.988, 22.253], [8.235, 0.067, 16.576], [4.766, 2.235, 23.358], [1.317, 2.899, 17.358], [6.02, 2.241, 21.775], [9.356, 7.258, 13.922], [0.81, 7.487, 23.735], [6.02, 9.231, 21.768], [2.182, 3.984, 22.252], [2.183, 0.484, 22.254], [7.09, 9.34, 18.066], [0.187, 7.012, 11.753], [8.758, 1.853, 17.405], [10.12, 0.944, 19.572], [9.604, 9.432, 17.694], [1.826, 10.374, 17.847], [4.36, 2.873, 16.273], [5.476, 5.834, 13.616], [6.063, 2.599, 16.518], [3.312, 0.139, 18.989], [8.251, 7.79, 11.676], [1.996, 2.973, 14.617], [4.624, 8.441, 15.586], [5.563, 9.951, 14.329], [2.67, 1.492, 16.21], [7.376, 8.924, 15.351], [5.184, 7.359, 12.806], [4.789, 4.427, 19.555], [10.022, 7.765, 19.535], [9.251, 4.422, 16.888], [8.108, 7.383, 15.097], [2.118, 4.664, 16.209]]}, "structure_after_r2SCAN": {"cell_angstrom": [10.5, 10.5, 29.0], "elements": "Si O O O O O O Si O Si O O Si O Si Si O O O O O O O Si O Si Si Si O Si O O Si O Si O O O Si Si O O O O O O Si Si O O O O O O Si Si O O O O O Si Si O O O O Si O Si O Si Hf O O Hf O O Hf Hf Hf O O Hf O O Hf O O O O O O Hf Hf O O Hf O O O O O O O O Hf O O Hf O O Hf Hf O O Hf O O O O O O Hf O Hf O O O Hf O O O Hf Hf Hf Hf O O O O O Hf Hf O O O O O O O Ge Ge Ge O O O Y Y O O O O Y Ge Y", "tags": "1110101010101110100110010101011000111110100101100001110011010011010000012111122211122211212122121112111211122212212212112221211112122121212122221111111111111111111111", "positions_angstrom": [[7.509, 4.104, 11.798], [2.581, 1.198, 11.879], [1.171, 10.013, 13.191], [4.388, 4.452, 6.098], [2.692, 7.053, 11.732], [7.135, 4.186, 6.031], [3.134, 3.701, 11.172], [8.097, 5.47, 6.407], [7.574, 2.509, 12.08], [2.338, 1.19, 5.842], [6.531, 1.325, 9.841], [5.652, 2.505, 7.476], [5.999, 7.876, 9.547], [6.887, 6.562, 9.894], [0.609, 3.379, 13.699], [0.326, 8.301, 8.468], [9.178, 10.171, 11.212], [5.387, 7.601, 8.076], [7.51, 8.94, 7.009], [6.63, 0.075, 12.4], [3.393, 5.908, 17.266], [2.685, 3.723, 7.81], [7.8, 0.941, 7.6], [1.582, 4.009, 10.791], [9.202, 10.196, 5.454], [6.504, 1.377, 11.491], [0.176, 9.542, 5.785], [1.444, 6.903, 10.713], [9.549, 5.746, 5.706], [3.607, 2.156, 11.064], [8.616, 5.157, 12.369], [5.148, 8.707, 5.814], [6.307, 1.23, 8.247], [0.181, 9.492, 7.399], [2.678, 0.027, 12.988], [3.727, 9.382, 12.443], [9.442, 8.316, 9.31], [4.645, 8.128, 10.354], [7.309, 5.231, 9.097], [5.132, 10.328, 6.07], [0.005, 4.384, 14.86], [1.743, 5.409, 5.87], [5.978, 4.854, 8.312], [1.496, 5.438, 10.036], [0.517, 6.892, 7.677], [3.499, 1.765, 9.48], [4.02, 7.937, 11.797], [0.481, 6.482, 6.103], [0.49, 7.967, 5.318], [2.345, 2.781, 5.385], [3.814, 0.568, 5.525], [7.024, 9.102, 9.806], [1.468, 8.144, 9.643], [0.826, 4.09, 12.223], [2.765, 4.144, 6.24], [6.256, 7.944, 6.745], [7.684, 4.143, 10.196], [6.05, 4.614, 12.35], [8.501, 5.274, 7.982], [5.032, 2.022, 11.747], [6.557, 0.323, 5.407], [7.849, 10.387, 6.338], [9.215, 6.678, 12.32], [3.471, 0.402, 14.34], [1.267, 0.123, 5.213], [1.16, 2.842, 9.686], [5.297, 0.058, 7.696], [2.272, 2.344, 8.556], [1.971, 1.234, 7.426], [5.749, 4.013, 6.922], [7.004, 6.656, 6.127], [8.496, 8.906, 10.495], [9.944, 2.086, 23.158], [6.262, 1.989, 18.082], [4.15, 9.116, 18.194], [3.287, 5.794, 19.262], [10.168, 2.138, 13.308], [3.546, 3.835, 23.585], [2.104, 7.333, 22.063], [4.694, 5.583, 23.151], [5.139, 2.277, 19.638], [8.829, 6.574, 16.382], [4.8, 6.992, 19.629], [9.942, 5.585, 23.167], [5.944, 5.584, 21.566], [5.986, 0.333, 23.532], [1.126, 2.283, 19.116], [0.653, 5.394, 17.642], [8.794, 7.336, 23.593], [7.275, 0.431, 19.989], [8.798, 0.342, 23.593], [1.93, 0.236, 19.999], [8.795, 3.834, 23.588], [4.693, 9.081, 23.157], [0.376, 9.489, 19.053], [0.694, 9.078, 21.581], [3.332, 1.8, 18.487], [8.343, 1.937, 19.206], [7.154, 3.586, 19.946], [0.737, 3.837, 23.531], [7.244, 7.45, 19.936], [6.392, 6.468, 17.588], [9.91, 3.424, 19.208], [3.222, 9.082, 21.769], [1.876, 7.028, 19.892], [6.627, 6.216, 14.715], [0.038, 5.593, 19.472], [8.473, 2.086, 21.769], [0.738, 0.335, 23.531], [7.359, 7.335, 22.06], [9.266, -0.044, 14.806], [3.546, 7.333, 23.584], [9.945, 9.085, 23.168], [6.454, 5.548, 19.398], [8.472, 9.087, 21.782], [3.218, 5.584, 21.768], [9.862, 0.267, 13.019], [0.7, 2.084, 21.576], [4.652, 0.275, 19.966], [7.156, 3.757, 16.124], [0.692, 5.588, 21.579], [3.224, 2.082, 21.774], [5.987, 3.84, 23.532], [5.751, 9.021, 19.438], [3.546, 0.331, 23.588], [8.364, 7.6, 18.106], [6.441, 0.868, 15.624], [1.939, 4.058, 19.877], [8.552, 5.543, 18.739], [7.36, 0.336, 22.065], [4.169, 5.439, 14.664], [8.471, 5.586, 21.778], [5.986, 7.33, 23.527], [4.938, 6.682, 16.206], [7.357, 3.837, 22.059], [8.188, -0.07, 16.421], [4.693, 2.084, 23.164], [1.222, 2.797, 17.177], [5.947, 2.09, 21.581], [9.377, 7.171, 13.847], [0.736, 7.336, 23.541], [5.947, 9.08, 21.574], [2.108, 3.833, 22.059], [2.109, 0.332, 22.06], [7.038, 9.193, 17.893], [0.134, 6.885, 11.631], [8.711, 1.712, 17.254], [10.069, 0.788, 19.391], [9.556, 9.284, 17.516], [1.767, 10.268, 17.645], [4.344, 2.764, 16.106], [5.417, 5.728, 13.491], [6.037, 2.467, 16.342], [3.249, -0.013, 18.786], [8.242, 7.77, 11.651], [1.978, 2.921, 14.463], [4.565, 8.327, 15.427], [5.533, 9.829, 14.203], [2.636, 1.431, 16.081], [7.352, 8.781, 15.208], [5.167, 7.284, 12.726], [4.728, 4.277, 19.364], [9.972, 7.62, 19.364], [9.216, 4.207, 16.759], [8.076, 7.234, 14.974], [2.033, 4.605, 16.037]]}, "run_times": ["melt and quench of 2 cells with the learned potential PET-MAD, 64 runs (166 atoms): 2,985 to 5,822 s each on 4 vCPUs (AMD EPYC, Intel Xeon).", "r²SCAN relaxation, 128 runs (166 atoms): 103 to 894 s each on 16 vCPUs (AMD EPYC, Intel Xeon).", "HSE06 single point, 4 runs (166 atoms): 470 to 863 s each on 16 vCPUs (AMD EPYC, Intel Xeon)."]}